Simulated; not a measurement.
{"formula": "BaAg2ZnF8", "space_group": "P-1", "property": "orbital make-up of the electronic states", "method": {"name": "r²SCAN, with Löwdin's projections of the states", "program": "our DFT code", "known_error": "In our tests on 61 crystals, our DFT code and VASP agreed within 0.05 eV on a centre and 1 point on a share nine times in ten, but another choice of orbitals often changes a share by 10 to 60% of itself, and typically moves a centre by 0.1 eV, or by 0.3 for an early metal's d and 0.7 for a metal's p."}, "notes": ["Our DFT code projects the states on free atoms' orbitals, made orthogonal by Löwdin's method, and our own script averages over energy, so counts and shares are approximate.", "A shell's centre is the mean energy of the middle 80% of its filled states, over all its element's atoms, and its marks are the means around their 10% and 90% points. Its count includes its share of the bonds, so a formally empty shell has one too.", "What a shell has below the lowest energy that is counted, as in the 2s bands of N, O and F, is left out, so its count can be short.", "In our tests against measurement (in arXiv:1505.05245 and arXiv:2007.11150), r²SCAN put the d states of Zn and Cd 1.6 to 3.2 eV too high.", "Energies are from the valence-band top, and states are counted down to −12 eV, or −17 for Ba 5p and Zn 3d. A shell may have gaps between its marks, so its centre is a mean and needn't be a level. Weight in a distant band can pull a mark far out, and the centre too.", "The shares of the highest filled and the lowest empty state are means over any states that are degenerate with them. Those within 0.3 eV can differ, since a flatter band nearby can outweigh that state.", "The rest of the states lies in shells that aren't named, such as most elements' outer s, or in no orbital, as between the atoms. Most metals' empty p shells aren't projected on, so their neighbours' counts and shares take in part of that weight.", "The empty d shell of Ba is projected on for the shares, and not for the counts.", "The d shell of Ba is wide enough to take in part of the neighbours' states, so its weight in the filled states can be too high.", "These states are calculated without spin–orbit coupling, which would split Ba 5p.", "The remaining notes are on the crystal's structure and ground state.", "r²SCAN can choose the wrong magnetic order, or give one to a crystal that really has none."], "caution": "The crystal's structure or ground state is in some doubt; see the notes after the results.", "values": {"filled_shells": {"Ag 4d": {"electrons_per_atom": 9.3, "centre_eV": -2.53, "lower_mark_eV": -4.9, "upper_mark_eV": -0.9}, "Ba 5p": {"electrons_per_atom": 5.9, "centre_eV": -10.05, "lower_mark_eV": -10.2, "upper_mark_eV": -8.6}, "Zn 3d": {"electrons_per_atom": 9.9, "centre_eV": -3.73, "lower_mark_eV": -5.2, "upper_mark_eV": -1.7}, "F 2p": {"electrons_per_atom": 5.7, "centre_eV": -3.06, "lower_mark_eV": -5.1, "upper_mark_eV": -1.3}}, "shares_within_0.3_eV_of_the_valence_band_top_percent": {"F 2p": 51, "Ag 4d": 43, "Zn 3d": 3, "the rest": 2}, "shares_within_0.3_eV_of_the_conduction_band_bottom_percent": {"Ag 4d": 56, "F 2p": 39, "Zn 3d": 1, "Ba 5d": 1, "the rest": 3}, "shares_of_the_highest_filled_state_percent": {"F 2p": 53, "Ag 4d": 38, "Zn 3d": 7, "the rest": 2}, "shares_of_the_lowest_empty_state_percent": {"Ag 4d": 59, "F 2p": 37, "Ba 5d": 1, "the rest": 3}}, "structure": {"cell": {"a": 4.574, "b": 5.212, "c": 7.721, "alpha": 84.26, "beta": 91.31, "gamma": 87.13}, "sites": [["Ag", "2i", 0.4709, 0.4885, 0.2841], ["Ba", "1a", 0, 0, 0], ["Zn", "1b", 0, 0, 0.5], ["F", "2i", 0.1296, 0.7657, 0.3152], ["F", "2i", 0.1587, 0.7692, 0.7221], ["F", "2i", 0.3369, 0.2309, 0.4859], ["F", "2i", 0.4532, 0.2685, 0.9402]], "relaxed_in": "r²SCAN", "starting_structure": "a calculated one from the Alexandria database"}, "ground_state": {"method": "r²SCAN", "program": "our DFT code", "energy_above_hull_meV_per_atom": 62, "magnetic_order": "antiferromagnetic"}, "notes_on_the_results": {"notes": ["The highest energy at which Ba 5p holds most of the states is −9.88 eV, and the next band begins 3.70 eV above that.", "The remaining notes are on the crystal's structure and ground state.", "Without a U, the gap in r²SCAN of a compound with moments on an open d shell can be several times too narrow."]}, "run_times": {"this_property": ["Our DFT code, r²SCAN single point with density of states, 2 runs (24 atoms, 54 k-points, 504-point k-mesh for the density of states, spin-polarised): 84 to 98 s each on 16 vCPUs (AMD EPYC).", "Of these, the runs added for the analysis of the shells (methods run: r²SCAN) used 26 vCPU-minutes.", "Of these, the runs added for the analysis of the band edges (methods run: r²SCAN) used 22 vCPU-minutes.", "A calculation may also rest on runs that weren't added for it."]}}